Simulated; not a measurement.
{"formula": "AuSn5", "space_group": "Cmmm", "property": "Mössbauer parameters", "of": {"nucleus": "197Au"}, "method": {"name": "r²SCAN", "program": "dft", "known_error": "Those of linear gold(I) were 11 to 38% too small, and those of square-planar gold(III) up to 1.9 mm/s off, most of all where the measured one is near zero."}, "notes": ["Spin–orbit coupling is left out, which can move the gradients at and beside Au and Sn. In our tests it moved some heavy elements' by next to nothing, and Bi's in Bi₂Se₃ by over half.", "The line was fitted to shifts from −1.47 to +2.45 mm/s, so one outside that range may be further off.", "The remaining notes are on the crystal's structure and ground state.", "r²SCAN puts grey tin, the reference for Sn, about 0.1 eV per atom too far below white tin, the metal (against the real difference in Mehl et al., arXiv:2010.07168). So a metal's formation energy can be about 0.1 eV too high for each Sn atom, as our fit to measured intermetallics also finds, with a wide scatter. That changes its energy above the hull only where elemental Sn is a competing phase."], "caution": "The crystal's structure or ground state is in some doubt; see the notes after the results.", "values": {"sites": {"Au": {"isomer_shift_mm_per_s": null, "quadrupole_splitting_mm_per_s": 0.5, "Vzz_1e21_V_per_m2": 4.67, "asymmetry": 0.23, "Vzz_axis": "along a"}}}, "structure": {"cell": {"a": 4.821, "b": 16.087, "c": 3.979}, "sites": [["Au", "2a", 0, 0, 0], ["Sn", "2c", 0.5, 0, 0.5], ["Sn", "4i", 0, 0.3154, 0], ["Sn", "4j", 0, 0.1353, 0.5]], "relaxed_in": "r²SCAN", "starting_structure": "a calculated one from the Alexandria database"}, "ground_state": {"method": "r²SCAN", "program": "dft", "energy_above_hull_meV_per_atom": 229, "magnetic_order": "none"}, "notes_on_the_results": {"notes": ["The parameters are for atoms at rest. Velocities are for the γ ray of 77.3 keV. The splitting has the sign of eQVzz, for the ground level's tabulated quadrupole moment Q of +547 mb (Stone, IAEA, INDC(NDS)-0833, 2021).", "At Au the isomer shift comes out as +3.67 mm/s.", "At Au, a coarser mesh of k-points changes the quadrupole splitting by 0.04 mm/s.", "By Löwdin's projections in the DFT code, Au's d orbitals hold 9.65 electrons, and dxy + dx²−y² − (dxz + dyz)/2 − dz² is −0.04, with z along the axis of Vzz. These counts move charge from anions to cations, so they compare only between sites with like neighbours, and to about 0.03 electron. A positive imbalance makes Vzz more positive, but uneven p orbitals, which aren't counted, often outweigh it.", "The isomer shift is against a source in Pt, from the density at the nucleus by a straight line that is fitted to the measured shifts of 12 sites. It misses those by nearly a fifth of their range, so the shift isn't given as a value.", "The remaining notes are on the crystal's structure and ground state.", "Started from a learned potential's guess instead, DFT relaxes the crystal into another form, with space group Cmmm and 25.46 Å³ per atom, which is 7 meV per atom lower, and which the energy above the hull doesn't count."]}, "run_times": {"this_property": ["r²SCAN single point with electric field gradients (6 atoms, 2,688 k-points): 71 s on 4 vCPUs (Intel Xeon).", "r²SCAN single point with electric field gradients on a coarser k-mesh as a check (6 atoms, 1,200 k-points): 1.8 min on 4 vCPUs (Intel Xeon).", "r²SCAN single point (6 atoms, 576 k-points): 40 s on 4 vCPUs (Intel Xeon).", "Together these used 14 vCPU-minutes."]}}